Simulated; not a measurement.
{"formula": "MnSeS", "space_group": "R3m", "property": "phonon spectrum", "method": {"name": "harmonic phonons by finite displacements in r²SCAN+rVV10", "program": "The DFT code for the forces and phonopy 4.13 for the dynamical matrices, with our own scripts for the force constants, their interpolation and the sums", "known_error": "In our tests of r²SCAN on magnetic insulators, mostly with a U, the highest optical frequency at Γ, without any longitudinal shift, was typically 1% from the measured one and at worst 35% (17 crystals), and the entropy, which lacks the spins' part, up to 22% too low (4). Those tests had phonopy's usual interpolation, and not this one, which hasn't been tested against measurement. It's least sure for the softest sound waves, which it can make too stiff or too soft, and so for the displacements, above all in layers, chains or molecules."}, "notes": ["The force constants are from frozen waves at 6 distinct wavevectors, on a superlattice that is at least 6 Å across. One 10.5 Å across wasn't run, since it might have passed our limits on one calculation's memory, time or number of runs. The softest waves were calculated again with more k-points.", "In its magnetic state the force constants repeat in a cell 2 times the primitive one, in which modes are counted.", "The band gap in r²SCAN+rVV10 is too small for Born charges, so the LO–TO splitting is left out near Γ, and the top of each band of modes may be too low. So may the highest frequency, and any gap between the bands may be too wide or not be real.", "The modes are counted in a larger cell than the crystal's primitive one, and each wave holds several of the crystal's own. So Γ, the zone's boundary and a wave that doubles the cell are here the larger cell's, and no frequency counts as the crystal's value at one of those.", "The sums over the modes are given whether or not the crystal survives to each temperature, and leave out anharmonicity, thermal expansion and the spins' part.", "An instability between the calculated wavevectors could be missed, as could a weak one to a uniform strain.", "The Debye temperature is that of a Debye spectrum with the same mean frequency, and can lie far from the usual one, which rests on the sound waves.", "Wavevectors q are in the reciprocal axes of the conventional cell.", "The remaining notes are on the crystal's structure and ground state.", "A non-collinear magnetic order, of which none was calculated, may be lower.", "r²SCAN+rVV10 can choose the wrong magnetic order, or give one to a crystal that really has none."], "caution": "Some of these results are doubtful; see the notes after them.", "values": {"has_imaginary_modes": false, "highest_frequency_cm-1": 363, "dispersion_in_the_larger_cell_cm-1": {"(ζ, 0, 0)": {"ζ = 0": [0, 0, 0, 109, 112, 150, 185, 190, 191, 215, 231, 244, 253, 275, 292, 301, 335, 361], "ζ = 3/8*": [34, 43, 68, 98, 100, 142, 183, 190, 198, 217, 231, 240, 255, 272, 300, 306, 339, 352], "ζ = 3/4*": [62, 66, 71, 82, 109, 123, 182, 189, 208, 219, 230, 235, 259, 268, 304, 313, 340, 340], "ζ = 9/8*": [44, 45, 67, 96, 103, 139, 183, 189, 199, 219, 232, 238, 257, 272, 298, 304, 338, 353], "ζ = 3/2": [22, 22, 53, 108, 112, 152, 184, 189, 191, 213, 231, 240, 256, 276, 293, 303, 335, 363]}, "(ζ, ζ, 0)": {"ζ = 0": [0, 0, 0, 109, 112, 150, 185, 190, 191, 215, 231, 244, 253, 275, 292, 301, 335, 361], "ζ = 1/6*": [73, 75, 103, 105, 120, 127, 190, 192, 206, 214, 224, 229, 272, 278, 308, 313, 330, 332], "ζ = 1/4*": [67, 83, 109, 128, 137, 146, 186, 191, 211, 215, 221, 229, 282, 286, 300, 303, 317, 337], "ζ = 1/3*": [73, 92, 120, 132, 143, 155, 187, 194, 212, 221, 224, 232, 286, 289, 294, 304, 310, 327], "ζ = 1/2": [108, 111, 118, 118, 153, 155, 194, 197, 217, 220, 230, 230, 264, 269, 299, 302, 337, 340]}, "(0, 0, ζ)": {"ζ = 0": [0, 0, 0, 109, 112, 150, 185, 190, 191, 215, 231, 244, 253, 275, 292, 301, 335, 361], "ζ = 3/8*": [11, 12, 20, 110, 111, 150, 184, 190, 191, 214, 231, 243, 253, 275, 292, 301, 335, 362], "ζ = 3/4*": [18, 19, 37, 110, 111, 151, 184, 189, 190, 214, 231, 242, 254, 275, 293, 302, 335, 362], "ζ = 9/8*": [21, 22, 49, 108, 112, 152, 184, 189, 190, 213, 231, 240, 255, 276, 293, 303, 335, 363], "ζ = 3/2": [22, 22, 53, 108, 112, 152, 184, 189, 191, 213, 231, 240, 256, 276, 293, 303, 335, 363]}}, "density_of_states": {"bin_width_cm-1": 20, "percent_of_modes": [0, 1, 2, 3, 5, 9, 6, 7, 0, 12, 10, 12, 1, 6, 10, 8, 8, 2, 0]}, "mean_frequency_cm-1": 207, "mean_frequency_by_element_cm-1": {"Mn": 220, "Se": 152, "S": 249}, "debye_temperature_of_the_mean_frequency_K": 398, "widest_gap_cm-1": 27, "branch_groups": [{"branches": 6, "range_cm-1": [0, 155], "kinetic_energy_percent": {"Se": 61, "Mn": 28, "S": 11}}, {"branches": 6, "range_cm-1": [182, 244], "kinetic_energy_percent": {"Se": 36, "S": 34, "Mn": 30}}, {"branches": 6, "range_cm-1": [253, 363], "kinetic_energy_percent": {"S": 55, "Mn": 42}}], "zero_point_energy_meV_per_atom": 38.5, "vibrational_free_energy_meV_per_atom": {"50 K": 38, "100 K": 35, "200 K": 20, "298 K": -5, "600 K": -123, "1000 K": -340}, "vibrational_entropy_J_per_K_mol_atoms": {"50 K": 2.4, "100 K": 8.3, "200 K": 20.1, "298 K": 28.8, "600 K": 45.4, "1000 K": 57.9}, "isochoric_heat_capacity_J_per_K_mol_atoms": {"50 K": 4.9, "100 K": 12.9, "200 K": 20.4, "298 K": 22.7, "600 K": 24.4, "1000 K": 24.7}, "isochoric_specific_heat_at_298_K_J_per_g_K": 0.411, "mean_on_site_force_constant_N_per_m": {"Mn": 182, "Se": 124, "S": 127}, "rms_displacement_along_one_axis_at_298_K_Å": {"Mn": 0.09, "Se": 0.093, "S": 0.094}, "rms_displacement_along_one_axis_at_0_K_Å": {"Mn": 0.043, "Se": 0.042, "S": 0.05}, "rms_displacement_by_axis_at_298_K_Å": {"Mn": {"c": 0.103, "perpendicular to c": 0.083}, "Se": {"c": 0.101, "perpendicular to c": 0.089}, "S": {"c": 0.103, "perpendicular to c": 0.089}}}, "structure": {"cell": {"a": 3.421, "c": 17.693}, "sites": [["Mn", "3a", 0, 0, 0], ["Se", "3a", 0, 0, 0.2501], ["S", "3a", 0, 0, 0.7381]], "relaxed_in": "r²SCAN+rVV10", "starting_structure": "a calculated one from the Alexandria database"}, "ground_state": {"method": "r²SCAN+rVV10", "program": "dft", "energy_above_hull_meV_per_atom": 8, "magnetic_order": "antiferromagnetic"}, "notes_on_the_results": {"notes": ["For the interpolation, each force constant is shared among its pair's periodic images, with weights that fall as the seventh power of their distance, and the shares are then adjusted to meet Born and Huang's conditions of rotational invariance and zero stress. That leaves the modes at the superlattice's own wavevectors as they were calculated.", "With so small a gap the electrons are smeared by 0.15 eV, as a metal's are, which can put some of them across it.", "At Γ the optical modes are at 109, 112, 150, 185, 190, 191, 215, 231, 244, 253, 275, 292, 301, 335 and 361 cm⁻¹.", "On the zone's boundary, where a wave doubles the cell, the lowest mode at each point is 22 cm⁻¹ at q = (0, 0, 3/2), 61 cm⁻¹ at q = (1/4, 0, 1/4), 65 cm⁻¹ at q = (0, 1/4, 5/4), 100 cm⁻¹ at q = (1/4, 1/4, 3/4) and 108 cm⁻¹ at q = (1/2, 0, 1/2). The softest has 48% of its kinetic energy on Se, 33% on Mn and 19% on S, and moves the atoms mostly perpendicular to c.", "The displacements are rough, since they rest on long waves that slide layers, chains or molecules past one another.", "The forces are those of its calculated antiferromagnetic order at 0 K.", "The dispersion's lines are in the reciprocal axes of the conventional cell, and run from Γ up to the wave that doubles the cell in which modes are counted, so each point also has the modes that are folded onto it. A point with * is interpolated, which is least sure for the lowest branches, and can make a real mode imaginary, or an imaginary one real. On a superlattice under 10 Å across, a low mode with * can be off by half or more, as one was in our test of HfVGe. The moments make some equivalent directions unlike. Each line is only one of those, and its indices don't say which. Without the LO–TO splitting, its longitudinal modes may be too low at ζ = 0, and any interpolated point is less sure.", "The remaining notes are on the crystal's structure and ground state.", "The crystal's relaxation began in space group Cm with 3 atoms in the primitive cell, and ended within 0.03 Å of the higher symmetry of space group R3m.", "In its magnetic order, a distortion strains the crystal by up to 0.4% and shifts atoms by up to 0.02 Å, which is averaged out in the structure that is given.", "Calculated moments can open a gap as narrow as this crystal's in one that is really a metal, as r²SCAN's do in TaSe₂, though a real gap may also be wider."]}, "run_times": {"this_property": ["r²SCAN+rVV10 single point, 110 runs (spin-polarised): from 69 s (12 atoms, 440 k-points) to 3.6 min (24 atoms, 220 k-points) on 16 vCPUs (AMD EPYC), summing to 4.1 h.", "phonopy, phonon spectrum and thermal properties from given force constants (6 atoms): 2 s on 4 vCPUs (AMD EPYC).", "phonopy, phonon spectrum and thermal properties from given force constants (6 atoms): 2 s on 1 vCPU (Intel Xeon).", "phonopy, phonon density of states from given force constants (6 atoms): 1 s on 1 vCPU (Intel Xeon).", "phonopy, phonon dispersion from given force constants (6 atoms): 1 s on 1 vCPU (Intel Xeon).", "Together these used 65 vCPU-hours."]}}